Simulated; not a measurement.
{"formula": "Sc2MgGa9", "space_group": "P4/mmm", "property": "orbital make-up of the electronic states", "method": {"name": "r²SCAN, with Löwdin's projections of the states", "program": "our DFT code", "known_error": "In our tests on 61 crystals, our DFT code and VASP agreed within 0.05 eV on a centre and 1 point on a share nine times in ten, but another choice of orbitals often changes a share by 10 to 60% of itself, and typically moves a centre by 0.1 eV, or by 0.3 for an early metal's d and 0.7 for a metal's p."}, "notes": ["Our DFT code projects the states on free atoms' orbitals, made orthogonal by Löwdin's method, and our own script averages over energy, so counts and shares are approximate.", "A shell's centre is the mean energy of the middle 80% of its filled states, over all its element's atoms, and its marks are the means around their 10% and 90% points. Its count includes its share of the bonds, so a formally empty shell has one too.", "Energies are from the Fermi level, and states are counted down to −17 eV. A shell may have gaps between its marks, so its centre is a mean and needn't be a level. Weight in a distant band can pull a mark far out, and the centre too.", "Densities of states are of both spins, and are converged to about 5%, except beside narrow peaks and in dips. Those at the Fermi level are averaged over about 0.1 eV, so beside a steep edge they take in its tail.", "The rest of the states lies in shells that aren't named, such as most elements' outer s, or in no orbital, as between the atoms. Most metals' empty p shells aren't projected on, so their neighbours' counts and shares take in part of that weight.", "The d shell of Sc is wide enough to take in part of the neighbours' states, so its weight in the filled states and at the Fermi level can be too high."], "values": {"filled_shells": {"Sc 3d": {"electrons_per_atom": 2.1, "centre_eV": -2.34, "lower_mark_eV": -6.3, "upper_mark_eV": -0.4}, "Ga 4s": {"electrons_per_atom": 1.2, "centre_eV": -6.24, "lower_mark_eV": -10.1, "upper_mark_eV": -1.7}, "Ga 4p": {"electrons_per_atom": 2.1, "centre_eV": -3.96, "lower_mark_eV": -8.8, "upper_mark_eV": -0.9}}, "states_at_the_fermi_level_per_eV_per_atom": 0.41, "mean_states_per_eV_per_atom_in_ranges_from_the_fermi_level": {"−1.5 to 0 eV": 0.34, "−0.3 to 0 eV": 0.34, "0 to 0.3 eV": 0.43, "0 to 1.5 eV": 0.44}, "shares_at_the_fermi_level_percent": {"Ga 4p": 49, "Sc 3d": 23, "Ga 4s": 23, "the rest": 5}, "states_at_the_fermi_level_per_eV_per_atom_of_its_element": {"Sc 3d": 0.57, "Ga 4s": 0.13, "Ga 4p": 0.26}}, "structure": {"cell": {"a": 4.088, "c": 12.314}, "sites": [["Sc", "2g", 0, 0, 0.3353], ["Mg", "1a", 0, 0, 0], ["Ga", "1c", 0.5, 0.5, 0], ["Ga", "2e", 0, 0.5, 0.5], ["Ga", "2h", 0.5, 0.5, 0.3354], ["Ga", "4i", 0, 0.5, 0.1657]], "relaxed_in": "r²SCAN", "starting_structure": "a calculated one from the Alexandria database"}, "ground_state": {"method": "r²SCAN", "program": "our DFT code", "energy_above_hull_meV_per_atom": 43, "magnetic_order": "none"}, "notes_on_the_results": {"notes": ["Within 1.5 eV of the Fermi level the density of states, per eV and atom and averaged over about 0.1 eV, is highest (0.58) at +1.45 eV. Within 1.5 eV of the Fermi level it is lowest (0.26) at −0.75 eV."]}, "run_times": {"this_property": ["Our DFT code, r²SCAN single point with density of states (12 atoms, 243 k-points, 1,536-point k-mesh for the density of states): 12 s on 16 vCPUs (AMD EPYC)."]}}